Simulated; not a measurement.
{"formula": "Sr2RhAuIn4", "space_group": "Amm2", "property": "Mössbauer parameters", "of": {"nucleus": "197Au"}, "method": {"name": "r²SCAN", "program": "dft", "known_error": "Those of linear gold(I) were 11 to 38% too small, and those of square-planar gold(III) up to 1.9 mm/s off, most of all where the measured one is near zero."}, "notes": ["Spin–orbit coupling is left out, which can move the gradients at and beside Au and In. In our tests it moved some heavy elements' by next to nothing, and Bi's in Bi₂Se₃ by over half.", "The line was fitted to shifts from −1.47 to +2.45 mm/s, so one outside that range may be further off."], "values": {"sites": {"Au": {"isomer_shift_mm_per_s": null, "quadrupole_splitting_mm_per_s": 1.39, "Vzz_1e21_V_per_m2": 12.5, "asymmetry": 0.58, "Vzz_axis": "along c (towards a neighbouring Sr)"}}}, "structure": {"cell": {"a": 7.982, "b": 4.512, "c": 11.101}, "sites": [["Sr", "2a", 0, 0, 0], ["Sr", "2b", 0.5, 0, 0.1197], ["Rh", "2a", 0, 0, 0.2756], ["Au", "2b", 0.5, 0, 0.8361], ["In", "4c", 0.1884, 0, 0.7116], ["In", "4c", 0.2954, 0, 0.4057]], "relaxed_in": "r²SCAN", "starting_structure": "a calculated one from the Open Quantum Materials Database"}, "ground_state": {"method": "r²SCAN", "program": "dft", "energy_above_hull_meV_per_atom": 17, "magnetic_order": "none"}, "notes_on_the_results": {"notes": ["The parameters are for atoms at rest. Velocities are for the γ ray of 77.3 keV. The splitting has the sign of eQVzz, for the ground level's tabulated quadrupole moment Q of +547 mb (Stone, IAEA, INDC(NDS)-0833, 2021).", "At Au the isomer shift comes out as +4.42 mm/s.", "By Löwdin's projections in the DFT code, Au's d orbitals hold 9.60 electrons, and dxy + dx²−y² − (dxz + dyz)/2 − dz² is −0.03, with z along the axis of Vzz. These counts move charge from anions to cations, so they compare only between sites with like neighbours, and to about 0.03 electron. A positive imbalance makes Vzz more positive, but uneven p orbitals, which aren't counted, often outweigh it.", "The isomer shift is against a source in Pt, from the density at the nucleus by a straight line that is fitted to the measured shifts of 12 sites. It misses those by nearly a fifth of their range, so the shift isn't given as a value."]}, "run_times": {"this_property": ["r²SCAN single point with electric field gradients (8 atoms, 2,160 k-points): 3.5 min on 4 vCPUs (Intel Xeon).", "r²SCAN single point with electric field gradients on a coarser k-mesh as a check (8 atoms, 960 k-points): 64 s on 4 vCPUs (Intel Xeon).", "r²SCAN single point (8 atoms, 480 k-points): 29 s on 4 vCPUs (AMD EPYC).", "Together these used 20 vCPU-minutes."]}}